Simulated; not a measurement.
{"formula": "C13H19ClINO", "space_group": "P-1", "property": "Bader charges", "method": {"name": "r²SCAN+rVV10, with Bader's analysis of the density", "program": "our DFT code", "known_error": "In our tests on over 100 crystals, our DFT code's and VASP's mean charges of an element differed by 0.01 e in the median, and by about 0.3 e at most, in perchlorates, where our DFT code's match a calculation with all the electrons."}, "notes": ["Sites are numbered by element in the order of the structure's list, and are given only where an element's atoms differ by 0.05 e or more.", "A Bader charge is not an oxidation state: in a salt it's usually smaller, and in an alloy it also counts how the atoms share the space.", "Our own script averages the atoms' charges, and gives any maximum of the density on a bond between two like atoms of a non-metal or metalloid to those atoms.", "The values leave out spin–orbit coupling.", "The remaining notes are on the crystal's structure and ground state.", "In a crystal of molecules, the gap in r²SCAN+rVV10 was typically 35 to 45% narrower than by G₀W₀ in our tests.", "With spin–orbit coupling a gap in r²SCAN+rVV10 is usually too narrow, so it needn't be nearer the real one than the gap without."], "caution": "The crystal's structure or ground state is in some doubt; see the notes after the results.", "values": {"mean_charges_e": {"C": 0.11, "H": 0.09, "O": -1.18, "N": -1.07, "I": -0.71, "Cl": -0.25}, "charges_of_unlike_sites_e": {"C1": 0.27, "C2": 1.02, "C3": -0.03, "C4": 0.02, "C5": -0.03, "C6": -0.03, "C7": 0.05, "C8": 0.3, "C9": -0.03, "C10": -0.01, "C11": 0.01, "C12": -0.05, "C13": -0.05, "H1": 0.09, "H2": 0.46, "H3": 0.46, "H4": 0.1, "H5": 0.03, "H6": 0.01, "H7": 0.06, "H8": 0.09, "H9": 0.04, "H10": 0.04, "H11": 0.05, "H12": 0.08, "H13": 0.02, "H14": 0.07, "H15": 0.04, "H16": 0.04, "H17": 0.03, "H18": 0.03, "H19": 0.05}, "mean_basin_volumes_Å3": {"C": 9.7, "H": 6.2, "O": 19.7, "N": 9.6, "I": 53.8, "Cl": 31.7}}, "structure": {"cell": {"a": 7.699, "b": 7.978, "c": 14.002, "alpha": 82.54, "beta": 77.45, "gamma": 63.37}, "sites": [["C", "2i", 0.1242, 0.1694, 0.2961], ["C", "2i", 0.1843, 0.2141, 0.1879], ["C", "2i", 0.2354, 0.07, 0.1166], ["C", "2i", 0.226, 0.129, 0.0185], ["C", "2i", 0.2806, 0.883, 0.1457], ["C", "2i", 0.3035, 0.0934, 0.3462], ["C", "2i", 0.259, 0.9998, 0.9517], ["C", "2i", 0.2428, 0.5894, 0.6679], ["C", "2i", 0.2591, 0.5642, 0.7756], ["C", "2i", 0.3184, 0.7547, 0.0769], ["C", "2i", 0.3078, 0.8122, -0.0204], ["C", "2i", 0.3132, 0.7342, 0.6171], ["C", "2i", 0.3575, 0.4035, 0.6173], ["H", "2i", 0.0615, 0.0685, 0.3061], ["H", "2i", -0.0139, 0.5475, 0.68], ["H", "2i", 0.0284, 0.6706, 0.5816], ["H", "2i", 0.1878, 0.2748, -0.0032], ["H", "2i", 0.2445, 0.8651, 0.6558], ["H", "2i", 0.1769, 0.697, 0.8129], ["H", "2i", 0.2621, 0.0603, 0.4234], ["H", "2i", 0.2826, 0.8361, 0.2218], ["H", "2i", 0.2089, 0.4613, 0.8137], ["H", "2i", 0.3615, 0.1974, 0.3399], ["H", "2i", 0.419, -0.0333, 0.3115], ["H", "2i", 0.3487, 0.6105, 0.0997], ["H", "2i", 0.3063, 0.2997, 0.653], ["H", "2i", 0.3339, 0.7141, 0.9256], ["H", "2i", 0.2849, 0.7657, 0.5422], ["H", "2i", 0.3388, 0.4212, 0.541], ["H", "2i", 0.4149, 0.5146, 0.7792], ["H", "2i", 0.4724, 0.6735, 0.6143], ["H", "2i", 0.4861, 0.6471, 0.3807], ["O", "2i", 0.1865, 0.3655, 0.1635], ["N", "2i", 0.0287, 0.6544, 0.6566], ["I", "2i", 0.0741, 0.7115, 0.3926], ["Cl", "2i", 0.2298, 0.0734, 0.8315]], "relaxed_in": "r²SCAN+rVV10", "starting_structure": "a measured one from the Crystallography Open Database"}, "ground_state": {"method": "r²SCAN+rVV10", "program": "our DFT code", "energy_above_hull_meV_per_atom": 140, "magnetic_order": "none"}, "notes_on_the_results": {"notes": ["The basins leave out 5% of the cell, where the density is under 0.001 electrons per bohr³.", "The remaining notes are on the crystal's structure and ground state.", "The crystal's relaxation moved far from the starting structure.", "Its volume ends 6% smaller than in the measured structure from which it began. The calculation leaves out thermal and zero-point expansion."]}, "run_times": {"this_property": ["Our DFT code, r²SCAN+rVV10 single point with Bader charges (72 atoms, 60 k-points): 72 s on 16 vCPUs (Intel Xeon)."]}}